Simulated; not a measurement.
{"formula": "Rb2Cu(SO4)2·6H2O", "space_group": "P2_1/c", "property": "band gap", "method": {"name": "HSE06, without phonons or spin–orbit coupling", "program": "dft", "known_error": "In our tests on nine magnetic oxides of copper, HSE06's gap was always wider than the measured one, by 1.4 eV on average."}, "notes": ["Excitations within a partly filled d shell can absorb light far below this gap.", "Coordinates of k are in the reciprocal axes of the conventional cell.", "The remaining notes are on the crystal's structure and ground state.", "r²SCAN can choose the wrong magnetic order, or give one to a crystal that really has none."], "caution": "The crystal's structure or ground state is in some doubt; see the notes after the results.", "values": {"band_gap_eV": 4.55, "gap_type": "direct", "valence_top_at": "Γ", "conduction_bottom_at": "Γ", "least_direct_gap_eV": 4.55, "sizes_of_the_largest_moments_within_atomic_spheres_μB": {"Cu": 0.81}}, "structure": {"cell": {"a": 6.212, "b": 12.287, "c": 9.237, "beta": 105.03}, "sites": [["Rb", "4e", 0.3476, 0.1509, 0.6171], ["Cu", "2a", 0, 0, 0], ["H", "4e", 0.01, 0.6919, 0.6723], ["H", "4e", 0.082, 0.1238, 0.2297], ["H", "4e", 0.077, 0.6015, 0.7935], ["H", "4e", 0.3102, 0.6398, 0.5337], ["H", "4e", 0.3136, 0.091, 0.1967], ["H", "4e", 0.3262, 0.5599, 0.403], ["S", "4e", 0.2744, 0.6378, 0.1122], ["O", "4e", 0.0254, 0.1175, 0.8041], ["O", "4e", 0.0553, 0.6683, 0.1373], ["O", "4e", 0.1576, 0.1119, 0.1498], ["O", "4e", 0.2433, 0.5727, 0.9743], ["O", "4e", 0.2867, 0.5634, 0.4998], ["O", "4e", 0.402, 0.5712, 0.2414], ["O", "4e", 0.4047, 0.7374, 0.1025]], "relaxed_in": "r²SCAN", "starting_structure": "a measured one from the Crystallography Open Database"}, "ground_state": {"method": "r²SCAN", "program": "dft", "energy_above_hull_meV_per_atom": 0, "band_gap_eV": 1.48, "magnetic_order": "ferromagnetic", "kind_of_order_is_decided_in_this_method": false}, "notes_on_the_results": {"notes": ["Both edges belong to the minority spin.", "The valence bands are as high at the zone-boundary point k = (0.5, 0, 0), to within 0.01 eV.", "The remaining notes are on the crystal's structure and ground state.", "The magnetic order is undecided, since the lowest states are too close to rank with confidence."]}, "run_times": {"this_property": ["HSE06 single point with band energies (62 atoms, 12 k-points, bands at 7 k-points, spin-polarised): 78 s on 32 vCPUs (AMD EPYC)."]}}